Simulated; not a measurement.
{"formula": "NdMn6Ge6", "space_group": "P6/mmm", "property": "altermagnetism and spin splitting", "method": {"name": "r²SCAN", "program": "our DFT code", "known_error": "Its classing of a given order agreed with a second analysis for all 137 antiferromagnets in our tests, so it is as sure as the calculated order and structure."}, "notes": ["These values belong to the calculated collinear order, which may well not be the real one, and another order would have others.", "The class leaves out the moments of the 4f electrons that are held in the core, and so holds only while those have no order of their own.", "The remaining notes are on the crystal's structure and ground state.", "Nd is calculated as trivalent, with its 4f electrons held in the core, so their moment and levels are left out. Its PAW file is pslibrary's, regenerated with an added f projector that was set by agreement with VASP.", "r²SCAN can give a metal moments that are too large, or that the real one lacks, and can choose the wrong order."], "caution": "The crystal's structure or ground state is in some doubt; see the notes after the results.", "values": {"is_altermagnet_without_4f_moments": false, "largest_spin_moment_within_a_sphere_without_4f_moments_μB": 2.51, "best_other_order_less_best_altermagnet_meV_per_magnetic_atom": -125}, "structure": {"cell": {"a": 5.229, "c": 8.199}, "sites": [["Nd", "1a", 0, 0, 0], ["Mn", "6i", 0.5, 0, 0.2532], ["Ge", "2c", "1/3", "2/3", 0], ["Ge", "2d", "1/3", "2/3", 0.5], ["Ge", "2e", 0, 0, 0.3476]], "relaxed_in": "r²SCAN", "starting_structure": "a calculated one from the Materials Project"}, "ground_state": {"method": "r²SCAN", "program": "our DFT code", "energy_above_hull_meV_per_atom": 90, "magnetic_order_without_4f_moments": "antiferromagnetic", "kind_of_order_is_decided_in_this_method": false}, "notes_on_the_results": {"notes": ["In the calculated order, spins are parallel out to 4.05 Å, and opposed in all of the Mn–Mn pairs at 4.15 Å and in none at 4.53 Å. The real crystal's pattern can be another.", "It isn't an altermagnet, since a translation takes one spin's atoms to the other's, which makes the two spins' bands the same at every k-point. Of the orders that were searched, the best altermagnet lies 125 meV per Mn higher. That compares the best order of each sort on the structure and k-points of the search's rougher runs, and so leaves out what each gains by relaxing.", "The remaining notes are on the crystal's structure and ground state.", "The magnetic order is undecided, since the lowest states are too close to rank with confidence."]}}